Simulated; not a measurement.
{"formula": "Y4GeCSb", "space_group": "Cmcm", "property": "Bader charges", "method": {"name": "r²SCAN, with Bader's analysis of the density", "program": "our DFT code", "known_error": "In our tests on over 100 crystals, our DFT code's and VASP's mean charges of an element differed by 0.01 e in the median, and by about 0.3 e at most, in perchlorates, where our DFT code's match a calculation with all the electrons."}, "notes": ["Sites are numbered by element in the order of the structure's list, and are given only where an element's atoms differ by 0.05 e or more.", "A Bader charge is not an oxidation state: in a salt it's usually smaller, and in an alloy it also counts how the atoms share the space.", "Our own script averages the atoms' charges, and gives any maximum of the density on a bond between two like atoms of a non-metal or metalloid to those atoms.", "Electrons between the atoms, as in an electride, count as an atom's unless the density has a maximum there.", "The values leave out spin–orbit coupling."], "structure": {"cell": {"a": 6.702, "b": 15.412, "c": 6.713}, "sites": [["Y", "4c", 0, 0.0824, 0.25], ["Y", "4c", 0, 0.4087, 0.25], ["Y", "8d", 0.25, 0.25, 0], ["Ge", "4c", 0, 0.8865, 0.25], ["C", "4c", 0, 0.2471, 0.25], ["Sb", "4c", 0, 0.6071, 0.25]], "relaxed_in": "r²SCAN", "starting_structure": "a calculated one from the Alexandria database"}, "values": {"mean_charges_e": {"Y": 1.64, "Ge": -2.24, "C": -2.3, "Sb": -2.02}, "charges_of_unlike_sites_e": {"Y1": 1.7, "Y2": 1.64, "Y3": 1.62}, "mean_basin_volumes_Å3": {"Y": 17.0, "Ge": 42.4, "C": 17.7, "Sb": 45.1}}, "ground_state": {"method": "r²SCAN", "program": "our DFT code", "energy_above_hull_meV_per_atom": 36, "magnetic_order": "none"}, "run_times": {"this_property": ["Our DFT code, r²SCAN single point with Bader charges (14 atoms, 288 k-points): 16 s on 16 vCPUs (AMD EPYC)."]}}